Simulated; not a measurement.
{"formula": "BaGaGe", "space_group": "P6_3/mmc", "property": "plasma frequency and Fermi velocity", "method": {"name": "r²SCAN", "program": "The DFT code and BoltzTraP2 26.3.1", "known_error": "In our tests on 28 metals, its plasma frequencies missed the measured ones by 13% in the median and were mostly too high, most of all in the magnets Fe and FeSn, at 1.7 and 2.6 times the measured."}, "notes": ["BoltzTraP2 interpolated the bands from 845 irreducible k-points. The sums over the Fermi surface are at 300 K, without spin–orbit coupling. The plasma frequency is Drude's, unscreened. All electrons are taken to have one mean free path λ, which isn't calculated. Correlations that make electrons heavier are left out."], "values": {"plasma_frequency_eV": 3.2, "rms_fermi_velocity_1e5_m_per_s": 4.96, "resistivity_times_mean_free_path_1e-16_ohm_m2": 24.6, "lowest_plasma_frequency_eV": 2.29, "highest_plasma_frequency_eV": 3.57, "resistivity_times_mean_free_path_along_best_axis_1e-16_ohm_m2": 20.0, "resistivity_times_mean_free_path_along_worst_axis_1e-16_ohm_m2": 46.4}, "structure": {"cell": {"a": 4.33, "c": 20.593}, "sites": [["Ba", "2a", 0, 0, 0], ["Ba", "2b", 0, 0, 0.25], ["Ga", "4f", "1/3", "2/3", 0.1351], ["Ge", "4f", "1/3", "2/3", 0.6165]], "relaxed_in": "r²SCAN", "starting_structure": "a calculated one from the Materials Project"}, "ground_state": {"method": "r²SCAN", "program": "dft", "energy_above_hull_meV_per_atom": 0, "magnetic_order": "none"}, "notes_on_the_results": {"notes": ["The plasma frequency is 3.57 eV in the ab plane and 2.29 along c, with a root mean square of 3.20.", "The resistivity times λ is 20.0 × 10⁻¹⁶ Ω m² in the ab plane and 46.4 along c, with a harmonic mean of 24.6.", "The remaining notes are on the crystal's structure and ground state.", "An estimate puts this formula's other structure higher. It rests on a stored DFT result in the DFT code's r²SCAN+rVV10, shifted by a fit to the scale of the DFT code's r²SCAN. Only the shift depends on a structure that a learned potential relaxed."]}, "run_times": {"this_property": ["r²SCAN single point with band energies (12 atoms, 162 k-points, bands at 32 k-points): 21 s on 4 vCPUs (AMD EPYC).", "r²SCAN single point with band energies, 8 runs (12 atoms, 162 k-points): from 10 s (bands at 81 k-points) to 85 s (bands at 845 k-points) on 16 vCPUs, summing to 4.2 min.", "BoltzTraP2, band interpolation and Boltzmann transport, 5 runs (12 atoms): from 3 s (5 bands, 32 irreducible k-points) to 7 s (5 bands, 845 irreducible k-points) on 4 vCPUs (AMD EPYC), summing to 22 s.", "Together these used 70 vCPU-minutes."]}}